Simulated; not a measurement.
{"formula": "Ti3Zn2N", "space_group": "P4_132", "property": "magnetic moments under pressure", "method": {"name": "r²SCAN, from cells of slightly less and more volume with the shape and atoms relaxed, at 0 K", "program": "dft", "known_error": "In our tests of r²SCAN on three strongly magnetic metals, the net moment's fall with pressure was within 12% of the measured one in two of them, but three times too small in YFe₂, and in 29 crystals whose d ln m/d ln V was 1 or more, another meta-GGA found no magnetic order in half, and typically differed by a factor of two in the rest."}, "notes": ["The remaining notes are on the crystal's structure and ground state.", "r²SCAN can give a metal moments that are too large, or that the real one lacks, and can choose the wrong order."], "values": {"log_moment_slope_with_log_volume": 2.35, "hydrostatic_bulk_modulus_GPa": 156}, "structure": {"cell": {"a": 6.825}, "sites": [["Ti", "12d", 0.125, 0.2098, 0.4598], ["Zn", "8c", 0.0732, 0.0732, 0.0732], ["N", "4a", 0.375, 0.375, 0.375]], "relaxed_in": "r²SCAN", "starting_structure": "a calculated one from the Alexandria database"}, "ground_state": {"method": "r²SCAN", "program": "dft", "energy_above_hull_meV_per_atom": 48, "magnetic_order": "ferromagnetic"}, "notes_on_the_results": {"notes": ["With 2% less and more volume (steps of 0.02 in ln V), and the shape and atoms relaxed, in the same magnetic order, the pressure changes by +3.26 and −2.99 GPa, which is a bulk modulus of 156 GPa.", "The integral of the spin density's size, which is 0.41 μB per atom, changes by −4.84% when squeezed and by +4.56% when stretched, so d ln m/d ln V is 2.35. The net moment changes by −0.097 and +0.089 μB per formula unit."]}, "run_times": {"this_property": ["r²SCAN relaxation in a fixed cell, 3 runs (24 atoms, 250 k-points, spin-polarised): from 45 s (3 steps) to 59 s (4 steps) on 16 vCPUs (AMD EPYC), summing to 2.6 min."]}}